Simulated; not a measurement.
{"formula": "CsRb2Ag3Sb2", "space_group": "R-3m", "property": "Bader charges", "method": {"name": "r²SCAN+rVV10, with Bader's analysis of the density", "program": "our DFT code", "known_error": "In our tests on over 100 crystals, our DFT code's and VASP's mean charges of an element differed by 0.01 e in the median, and by about 0.3 e at most, in perchlorates, where our DFT code's match a calculation with all the electrons."}, "notes": ["A Bader charge is not an oxidation state: in a salt it's usually smaller, and in an alloy it also counts how the atoms share the space.", "Our own script averages the atoms' charges, and gives any maximum of the density on a bond between two like atoms of a non-metal or metalloid to those atoms.", "The values leave out spin–orbit coupling.", "The remaining notes are on the crystal's structure and ground state.", "The gap in r²SCAN+rVV10 is typically 20 to 30% too narrow, by our tests."], "values": {"mean_charges_e": {"Cs": 0.73, "Rb": 0.74, "Ag": -0.23, "Sb": -0.76}, "mean_basin_volumes_Å3": {"Cs": 40.5, "Rb": 28.4, "Ag": 28.2, "Sb": 43.6}}, "structure": {"cell": {"a": 6.372, "c": 22.941}, "sites": [["Cs", "3a", 0, 0, 0], ["Rb", "6c", 0, 0, 0.4139], ["Ag", "9d", 0.5, 0, 0.5], ["Sb", "6c", 0, 0, 0.2531]], "relaxed_in": "r²SCAN+rVV10", "starting_structure": "a calculated one from the Open Quantum Materials Database"}, "ground_state": {"method": "r²SCAN+rVV10", "program": "our DFT code", "energy_above_hull_meV_per_atom": 0, "magnetic_order": "none"}, "run_times": {"this_property": ["Our DFT code, r²SCAN+rVV10 single point with Bader charges (8 atoms, 196 k-points): 42 s on 4 vCPUs (Intel Xeon)."]}}